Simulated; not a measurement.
{"formula": "Sr2AuO3", "space_group": "Immm", "property": "Bader charges", "method": {"name": "r²SCAN, with Bader's analysis of the density", "program": "our DFT code", "known_error": "In our tests on over 100 crystals, our DFT code's and VASP's mean charges of an element differed by 0.01 e in the median, and by about 0.3 e at most, in perchlorates, where our DFT code's match a calculation with all the electrons."}, "notes": ["Sites are numbered by element in the order of the structure's list, and are given only where an element's atoms differ by 0.05 e or more.", "A Bader charge is not an oxidation state: in a salt it's usually smaller, and in an alloy it also counts how the atoms share the space.", "Our own script averages the atoms' charges, and gives any maximum of the density on a bond between two like atoms of a non-metal or metalloid to those atoms.", "Electrons between the atoms, as in an electride, count as an atom's unless the density has a maximum there.", "The values leave out spin–orbit coupling."], "structure": {"cell": {"a": 3.494, "b": 4.316, "c": 12.733}, "sites": [["Sr", "4i", 0, 0, 0.3532], ["Au", "2a", 0, 0, 0], ["O", "2d", 0.5, 0, 0.5], ["O", "4i", 0, 0, 0.163]], "relaxed_in": "r²SCAN", "starting_structure": "a calculated one from the Alexandria database"}, "values": {"mean_charges_e": {"Sr": 1.58, "Au": 0.61, "O": -1.26}, "charges_of_unlike_sites_e": {"O1": -1.18, "O2": -1.3}, "mean_basin_volumes_Å3": {"Sr": 16.8, "Au": 19.1, "O": 14.5}}, "ground_state": {"method": "r²SCAN", "program": "our DFT code", "energy_above_hull_meV_per_atom": 81, "magnetic_order": "none"}, "run_times": {"this_property": ["Our DFT code, r²SCAN single point with Bader charges (6 atoms, 972 k-points): 15 s on 4 vCPUs (AMD EPYC)."]}}